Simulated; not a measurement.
{"title": "Selective deposition: MoCl₅ [molybdenum pentachloride] on a layer of the inhibitor benzaldehyde on bare TiN(100)", "layer": {"each_molecule_binds_by": "benzaldehyde → benzaldehyde*", "molecules_in_the_full_cell": 4, "molecules_per_nm2": 2.2, "note": "The layer is taken as given here, whether or not it would form and last at a process's temperature."}, "notation": "A star marks what is bound to the surface, and an inhibitor's group is written as its formula in square brackets.", "series": [{"series": "Selective deposition: MoCl₅ [molybdenum pentachloride] on a layer of benzaldehyde on each surface", "what_changes": "the surface"}, {"series": "Selective deposition: each precursor on a layer of benzaldehyde on bare TiN(100)", "what_changes": "the precursor"}, {"series": "Selective deposition: MoCl₅ [molybdenum pentachloride] on a layer of each inhibitor on bare TiN(100)", "what_changes": "the inhibitor"}], "method": {"slab": "The slab was cut from the bulk crystal, with 4 atomic layers. The lowest 2 are held at the bulk's places. Its pattern was then repeated in a wider cell. Learned potentials proposed the layer's packing. For this record DFT relaxed all but the 80 held atoms of the slab's 216 (Ti₈₀C₂₈H₂₄N₈₀O₄), in a periodic cell of 13.36 by 13.36 Å at 90° (1.78 nm²) that is 27.5 Å high. Those atoms and that height are the full layer's.", "dft": "Plane-wave PAW DFT, with a cutoff of 540 eV (around which the plane waves fade out), a 2×2 mesh of k-points shifted from Γ by 0.5 and 0.5 of a step, Gaussian smearing of 0.2 eV and a dipole correction. Each gas is one molecule in a box, at the same cutoff. Structures were converged on r²SCAN+rVV10's own forces, to 0.05 eV/Å, or at worst 0.1, unless a doubt says otherwise, by our optimiser, in which a learned potential only chooses the next point. Each energy is then a single point with a search for lower electronic states, magnetic ones included. The values in optB88-vdW and rev-vdW-DF2 are such single points on r²SCAN+rVV10's structures, and not those methods' own minima or saddles.", "search": "The structures were proposed by the potential PET-MAD (PET-MAD-S 1.6, learned from r²SCAN without spin), with D3(BJ) added. For binding, the whole precursor was dropped on the layer from up to 26 starts, and the lowest were briefly annealed with the layer. A reaction's own start counts as bound too, unless the potential's way in to it has a hump that would hinder it. A lower start behind such a hump is noted, or listed as a reaction if it binds by over 1.8 eV. Each search's energies count from the lowest, in DFT, of a few forms of the layer alone, among them any lower one that it had itself made. These reactions were searched, unless a note says otherwise: the sort that is fastest on the clean face and up to two others, at the roomiest places that the layer leaves, and the likeliest of a few sorts of attack on the inhibitor. For each, the precursor was lowered into the layer from up to 26 starts, held with its bonds half made, and annealed. The lowest structures were climbed to saddles, or scanned along those bonds. Where the top was low, the precursor was also drawn back out by stages, to look for a higher point on its way in. DFT then converged the best path's top and its products, but didn't follow the path between them. A saddle has a negative curvature in DFT along the reacting bonds, and may have soft unstable motions besides. Where none was reached, the top is a structure that springs held, without the springs' energy, which can lie above or below the true saddle. Where the way in has a top too, the values are for the one whose free energy at 500 K is estimated to be higher, and each rate takes whichever is higher by its own method and temperature. A second learned potential also annealed some of the best structures, and its structure is used where DFT found that clearly lower. A lower pose or path, or another reaction altogether, may exist.", "warnings": "The optimiser's points go through the program's interface for dynamics, which can warn of a trajectory's energy whenever the search jumps to an unrelated structure. A real change of electronic state at a given structure shows against its single point, and is then listed as a doubt.", "states": "All of these are r²SCAN+rVV10's, unless a key names another method. An atom's number is its place in the cell, and a bonded neighbour is any atom within about 1.3 times the sum of the covalent radii, which at a saddle can be a mere contact. Energies count from the surface before the step, with any arriving gas far away. Atoms' moments are Hirshfeld's. The dipole is the whole cell's, and is positive where its positive end is on top. The room above a site is the mean distance to the inhibitors' nearest heavy atom from points 1.5, 3 and 4.5 Å above it, each counted up to 6 Å. Positions are those of the precursor and the atoms that hold it, with the vacuum along +z.", "rates": "Rates are by transition-state theory, from each named method's energies on r²SCAN+rVV10's structures, with a value for each temperature. The spread is the range of the methods' logarithms. rev-vdW-DF2 and optB88-vdW are close kin, so their agreement shows little. Gases are ideal, with their translation, rigid rotation, symmetry number and spin. Vibrations from the clean face are r²SCAN+rVV10's harmonic ones for the same sort of state without the inhibitor, so they leave out any entropy that crowding takes. Estimated vibrations come from a rule of ours, which turns a gas's rigid motions into soft vibrations and is fitted to calculated ones, so their prefactors are only typical ones. On 919 calculated states, most of them outside that fit, it misses the free energy's thermal part by 12% on average (about 13-fold in a rate at 280 °C), and by far more with bulky ligands, so it's shifted to match a like calculated state where there is one. Every site is taken to cover 0.2 nm², to match the calculated one, to ignore its neighbours and to trap each molecule that strikes it while it's empty. Desorption follows from that by detailed balance. “At once” marks a constant over kT/h, about 10¹³ s⁻¹, where this theory fails and no spread is given. A reaction's rate is how fast an unreacted site is converted for good, if that were its only reaction. A product can fall back until its by-product leaves, or until a further step uses it up, which is assumed to take a second. Only the time that a site spends unreacted is counted, so a rate can exceed that step's. The rate includes the wait for a molecule, so it can't exceed the collisions, and methods that all reach that limit may still differ on the barrier. Tunnelling, other conformers and a weakly bound molecule's free gliding are left out, so the spread isn't the whole error. These are single steps on an ideal face, and not rates of growth."}, "known_errors": ["This method's transition states missed our check against measurements: r²SCAN+rVV10 put 18 of 19, mostly of small molecules on silicon and metals, lower against the gas than experiments do, and was off by 0.38 eV on average (76% of their mean size, or 3.7 decades in a rate at 250 °C), and rev-vdW-DF2 by 0.30 eV (59%). A second check judged r²SCAN+rVV10's mean errors by pass marks that we fixed beforehand. Its measurements are mostly of small molecules, and its desorptions mostly of weakly bound ones, near 200 K. The 55 free-energy barriers to desorption from metals were 22% off, mostly too high, which passes, but is no better than guessing one value for all (rev-vdW-DF2 was 30% off, mostly too low, and misses). Without Au and Ag r²SCAN+rVV10's error is 32%, which would miss. The 31 on bare oxides and graphite were 18% off, which passes (rev-vdW-DF2 was 29% off, and misses). The 20 prefactors of desorption were 1.5 decades off, mostly too high, which only just passes, but is no better than guessing one value for all. The 16 free-energy barriers to a first reaction on metals were 26% off, mostly too low, which misses (rev-vdW-DF2 was 26% off, mostly too low, and misses). The 14 free-energy barriers to a layer's decomposition on metals were 51% off, mostly too high, which misses, and is no better than guessing one value for all (rev-vdW-DF2 was 50% off, and misses). The worst was four times too high, in a perfect layer that left its fragments no free site, and 3 more layers gave no value. The 10 chances that a precursor reacts at a collision were 4.2 decades off, too high in 8, which misses, and is no better than guessing one value for all (rev-vdW-DF2 was 4.0 decades off, too high in 8, and misses). About half of those references are our estimates from the dose that saturates a face, whereas the calculation is for its best site. The 12 chances that H₂ or CH₄ reacts at a collision with a metal were 1.6 decades off, too high in 12, which passes (rev-vdW-DF2 was 1.0 decades off, too high in 10, and passes). The 43 full layers' densities were 27% off, which misses. On metals the outcome was right for 42 of 43 molecules that react on heating, and 18 of 27 that leave whole, which misses. Another 5 of its slowest cases hadn't ended. No rate was checked for a precursor of Mo, Ru or Hf, on a native oxide, or for any precursor on a layer.", "The layer is one packing in a small periodic cell, on an ideal slab, and a missing molecule repeats in every cell. A real layer has a range of gaps, and boundaries and dirt, and can spread aside to make room. A co-reactant can also change it, as by hydrolysing a silane's remaining ligands. So these numbers don't say whether a real film grows. No barrier in a layer has been checked against a measurement.", "Forty cases on layers were searched again, from another seed and with twice the effort. In r²SCAN+rVV10, 76 bound states moved by 0.06 eV on average (5% of the binding), and three were lower by 0.2 to 0.9 eV. 126 reactions' tops moved by 0.15 eV (13% of their mean distance from the gas's level): 12 were lower by 0.2 to 1.3 eV, and 14 higher by 0.2 to 1.0. So the fastest rate at 250 °C moved over a hundredfold on 17 of 75 faces. Both searches share their potentials and their rules for sites, and can miss the same path.", "Outside the rates, energies are electronic ones, extrapolated to no smearing, with no zero-point, thermal or entropy terms and no spin–orbit coupling. They hold for this slab and coverage, and the slab's size wasn't varied for this case.", "These are calculated steps on ideal slabs, and no forecast of whether or where a film grows, even where the methods agree. A rule that we built on such steps called 22 of 50 published cases of selective deposition rightly (44%), where always saying “no selectivity” gets 25."], "on_the_full_layer": {"the_layer_alone": {"room_above_the_roomiest_site_Å": 2.4, "moments_muB": {"cell": 1.83}, "work_function_eV": 3.71, "dipole_e_Å": -1.19}, "binding": {"value": {"quantity": "adsorption energy of the whole precursor, which is negative where it binds", "eV": {"r²SCAN+rVV10": -4.51, "optB88-vdW": -3.83, "rev-vdW-DF2": -3.56}, "agreement": "The slab's 3 methods with dispersion agree on the sign, and span 0.95 eV, or 21% of r²SCAN+rVV10's value."}, "held_by": "bonding of its Cl to the face's Ti and bonding of its Mo to an inhibitor's C", "shortest_distances_Å": {"its Cl to the face's Ti": 2.46}, "height_of_its_Mo_above_the_undisturbed_layer's_highest_heavy_atom_Å": 0.2, "bader_charge_of_the_bound_molecule_e": -1.5}, "reactions": [{"sort": "scission of its Mo–Cl bond", "equation": "MoCl₅ → MoCl₄* + Cl*", "outcome": "Its products didn't keep their bonds as DFT relaxed them."}], "not_searched": ["No attack on the inhibitor was searched, since none of the usual sorts suits it and this precursor."], "note_on_the_rates": "The bound precursor hardly leaves at these temperatures, so its metal is taken up however slowly it then reacts.", "rates": {"celsius": [250, 400, 550], "gas_pressure_Pa": 10, "log10_collisions_with_a_site_per_second": [4.1, 4.1, 4.0], "the_whole_molecule": {"vibrations": "estimated", "entropy_of_adsorption_J_per_mol_K_at_400_C_and_1_bar": -218, "desorption": {"log10_prefactor_per_second_at_400_C": 19.3, "arrhenius_activation_energy_eV_at_400_C": {"r²SCAN+rVV10": 4.42, "rev-vdW-DF2": 3.47, "optB88-vdW": 3.74}, "log10_rate_constant_per_second": {"r²SCAN+rVV10": [-23.3, -13.8, -7.8], "rev-vdW-DF2": [-14.2, -6.7, -2.0], "optB88-vdW": [-16.8, -8.7, -3.6], "spread": [9.1, 7.1, 5.8]}}, "log10_share_of_sites_taken_if_it_did_not_react": {"r²SCAN+rVV10": [0.0, 0.0, 0.0], "rev-vdW-DF2": [0.0, 0.0, 0.0], "optB88-vdW": [0.0, 0.0, 0.0], "spread": [0.0, 0.0, 0.0]}}}, "notes_on_the_results": {"doubts": ["No reaction with lasting products was found, which doesn't show that there is none."]}}, "on_the_layer_with_one_molecule_missing": {"the_layer_alone": {"room_above_the_roomiest_site_Å": 5.0, "moments_muB": {"cell": 0.91}, "work_function_eV": 3.68, "dipole_e_Å": -1.15}, "binding": {"doubts": ["Some of these results are doubtful; see the notes after them."], "value": {"quantity": "adsorption energy of the whole precursor, which is negative where it binds", "eV": {"r²SCAN+rVV10": -5.69, "optB88-vdW": -5.25, "rev-vdW-DF2": -5.0}, "agreement": "The slab's 3 methods with dispersion agree on the sign, and span 0.69 eV, or 12% of r²SCAN+rVV10's value."}, "held_by": "bonding of its Cl to the face's Ti and bonding of its Mo to the face's N", "shortest_distances_Å": {"its Cl to the face's Ti": 2.42}, "height_of_its_Mo_above_the_undisturbed_layer's_highest_heavy_atom_Å": -1.5, "bader_charge_of_the_bound_molecule_e": -1.52, "notes": ["In optB88-vdW the atoms' moments differ much from r²SCAN+rVV10's in the bound precursor.", "rev-vdW-DF2's values are less sure, since the program warned of the bound precursor (density in vacuum).", "In rev-vdW-DF2 the atoms' moments differ much from r²SCAN+rVV10's in the bound precursor."], "notes_on_the_results": {"doubts": ["The search moved inhibitors by up to 3.2 Å across the face, and the energies include that. No barrier to those moves was calculated, so the layer may block more than this shows."]}}, "reactions": [{"sort": "scission of its Mo–Cl bond", "equation": "MoCl₅ → MoCl₄* + Cl*", "outcome": "DFT converged a saddle.", "doubts": ["Some of these results are doubtful; see the notes after them."], "values": [{"quantity": "energy of the saddle, from the layer and the gas apart", "eV": {"r²SCAN+rVV10": -4.93, "optB88-vdW": -4.59, "rev-vdW-DF2": -4.26}, "agreement": "The slab's 3 methods with dispersion agree on the sign, and span 0.67 eV, or 14% of r²SCAN+rVV10's value."}, {"quantity": "barrier, from the bound precursor to the saddle", "eV": {"r²SCAN+rVV10": 0.76, "optB88-vdW": 0.66, "rev-vdW-DF2": 0.74}, "agreement": "The slab's 3 methods with dispersion span 0.10 eV, or 13% of r²SCAN+rVV10's value."}, {"quantity": "that top less the same reaction's on the clean face, each from its own reactants apart, in its own cell and at its own best site, which needn't be the same one", "eV": {"r²SCAN+rVV10": 0.7, "optB88-vdW": 0.48, "rev-vdW-DF2": 0.57}, "agreement": "The slab's 3 methods with dispersion agree on the sign, and span 0.22 eV, or 31% of r²SCAN+rVV10's value."}, {"quantity": "reaction energy with all the products on the surface, from the layer and the gas apart", "eV": {"r²SCAN+rVV10": -5.7, "optB88-vdW": -5.33, "rev-vdW-DF2": -5.04}, "agreement": "The slab's 3 methods with dispersion agree on the sign, and span 0.66 eV, or 12% of r²SCAN+rVV10's value."}], "notes": ["optB88-vdW's values are less sure, since the program warned of the products on the surface (density in vacuum).", "In optB88-vdW the atoms' moments differ much from r²SCAN+rVV10's in the reaction's top and the products on the surface.", "rev-vdW-DF2's values are less sure, since the program warned of the products on the surface (density in vacuum).", "In rev-vdW-DF2 the atoms' moments differ much from r²SCAN+rVV10's in the reaction's top and the products on the surface."], "states": [{"state": "the reaction's top", "energy_eV": -4.93, "lengths_Å": {"Mo203–Cl207": 3.42, "Cl207–Ti121": 2.47}, "height_of_its_Mo_above_the_undisturbed_layer's_highest_heavy_atom_Å": -1.5, "bonded_neighbours_Å": {"Ti121": "N156 2.10, N150 2.11, N101 2.11, N151 2.13, N157 2.15, Cl207 2.47", "Mo203": "N152 2.22, Cl204 2.32, Cl208 2.42, Cl205 2.42, Cl206 2.45", "Cl207": "Ti121 2.47, Ti122 2.93"}, "bader_charges_e": {"Ti121": 1.93, "Mo203": 1.36, "Cl207": -0.68}, "moments_muB": {"cell": 1.72, "Ti121": -0.01, "Mo203": 1.25, "Cl207": 0.0}, "work_function_eV": 4.26, "dipole_e_Å": -1.73}, {"state": "the products on the surface", "energy_eV": -5.7, "lengths_Å": {"Mo203–Cl207": 5.08, "Cl207–Ti121": 2.33}, "height_of_its_Mo_above_the_undisturbed_layer's_highest_heavy_atom_Å": -1.7, "bonded_neighbours_Å": {"Ti121": "N150 2.10, N156 2.11, N151 2.13, N157 2.14, N101 2.20, Cl207 2.33", "Mo203": "N152 2.03, Cl204 2.38, Cl205 2.40, Cl208 2.41, Cl206 2.43", "Cl207": "Ti121 2.33"}, "bader_charges_e": {"Ti121": 1.97, "Mo203": 1.37, "Cl207": -0.65}, "moments_muB": {"cell": 0.07, "Ti121": 0.01, "Mo203": 1.03, "Cl207": 0.0}, "work_function_eV": 3.88, "dipole_e_Å": -1.35}], "positions_Å": {"the reaction's top": "N101 0.01 0.00 10.27; Ti121 0.00 0.00 12.38; Ti122 2.60 1.31 12.43; Ti134 1.31 4.00 12.44; Ti135 4.02 5.39 12.37; Ti138 5.38 2.64 12.39; N150 -2.00 0.68 12.37; N151 0.63 2.04 12.24; N152 3.33 3.34 12.38; N156 -0.64 -2.00 12.34; N157 2.03 -0.71 12.23; Mo203 3.06 3.08 14.57; Cl204 2.85 2.43 16.79; Cl205 3.97 5.31 14.81; Cl206 5.37 2.30 14.80; Cl207 0.90 0.42 14.64; Cl208 0.86 4.06 14.81"}, "notes_on_the_results": {"doubts": ["Its saddle wasn't followed down to the reactants and the products.", "The search moved inhibitors by up to 2.6 Å across the face, and the energies include that. No barrier to those moves was calculated, so the layer may block more than this shows.", "Bonds that the equation doesn't show have changed in the reaction's top (Ti139–C162 parted), and its energy includes that.", "The program warned of the electronic state or energy of the products on the surface (density in vacuum).", "Bonds that the equation doesn't show have changed in the products on the surface (Ti139–C162 parted), and its energy includes that."]}}], "not_searched": ["No further reaction was searched, since in the learned potential the precursor reacts freely with the face itself."], "note_on_the_rates": "The bound precursor hardly leaves at these temperatures, so its metal is taken up however slowly it then reacts.", "rates": {"celsius": [250, 400, 550], "gas_pressure_Pa": 10, "log10_collisions_with_a_site_per_second": [4.1, 4.1, 4.0], "the_whole_molecule": {"vibrations": "estimated", "entropy_of_adsorption_J_per_mol_K_at_400_C_and_1_bar": -218, "desorption": {"log10_prefactor_per_second_at_400_C": 19.3, "arrhenius_activation_energy_eV_at_400_C": {"r²SCAN+rVV10": 5.6, "rev-vdW-DF2": 4.91, "optB88-vdW": 5.16}, "log10_rate_constant_per_second": {"r²SCAN+rVV10": [-34.7, -22.7, -15.1], "rev-vdW-DF2": [-28.1, -17.5, -10.8], "optB88-vdW": [-30.5, -19.4, -12.4], "spread": [6.6, 5.2, 4.3]}}, "log10_share_of_sites_taken_if_it_did_not_react": {"r²SCAN+rVV10": [0.0, 0.0, 0.0], "rev-vdW-DF2": [0.0, 0.0, 0.0], "optB88-vdW": [0.0, 0.0, 0.0], "spread": [0.0, 0.0, 0.0]}}, "reactions": [{"equation": "MoCl₅ → MoCl₄* + Cl*", "note": "By r²SCAN+rVV10 at 250 °C its product mostly falls back, so its rate rests on the assumed further step, and would be higher if that is quicker.", "vibrations": "from the clean face and estimated", "over_its_transition_state_from_the_bound_molecule": {"log10_prefactor_per_second_at_400_C": 13.2, "arrhenius_activation_energy_eV_at_400_C": {"r²SCAN+rVV10": 0.82, "rev-vdW-DF2": 0.8, "optB88-vdW": 0.72}, "log10_rate_constant_per_second": {"r²SCAN+rVV10": [5.4, 7.1, 8.2], "rev-vdW-DF2": [5.5, 7.2, 8.3], "optB88-vdW": [6.3, 7.8, 8.8], "spread": [0.9, 0.7, 0.6]}}, "log10_reverse_rate_constant_per_second": {"r²SCAN+rVV10": [5.3, 6.9, 8.0], "rev-vdW-DF2": [5.1, 6.8, 7.9], "optB88-vdW": [5.6, 7.1, 8.1], "spread": [0.5, 0.3, 0.2]}, "log10_rate_of_first_reaching_its_product_per_site_per_second": {"r²SCAN+rVV10": [4.1, 4.1, 4.0], "rev-vdW-DF2": [4.1, 4.1, 4.0], "optB88-vdW": [4.1, 4.1, 4.0], "spread": [0.0, 0.0, 0.0]}, "log10_rate_per_site_per_second": {"r²SCAN+rVV10": [0.1, 0.2, 0.2], "rev-vdW-DF2": [0.4, 0.4, 0.4], "optB88-vdW": [0.7, 0.7, 0.7], "spread": [0.6, 0.5, 0.5]}}]}}, "run_times": ["annealing of the layer with the learned potential PET-MAD and D3(BJ), 2 runs (202 to 216 atoms): 539 to 628 s each on 16 vCPUs (AMD EPYC).", "search for the precursor's poses on the layer with the learned potential PET-MAD and D3(BJ), 2 runs (208 to 222 atoms): 971 to 1,048 s each on 16 vCPUs (AMD EPYC).", "search for the precursor's reaction in the layer with the learned potential PET-MAD and D3(BJ), 2 runs (208 to 222 atoms): 3,190 to 3,601 s each on 16 vCPUs (AMD EPYC).", "r²SCAN+rVV10 relaxation of a molecule in the DFT code, with the learned potential PET-MAD choosing the steps (6 atoms): 104 s on 8 vCPUs (AMD EPYC).", "r²SCAN+rVV10 single point of a molecule in the DFT code, with a search for lower electronic states (6 atoms): 59 s on 8 vCPUs (AMD EPYC).", "r²SCAN+rVV10 relaxation, with the learned potential PET-MAD choosing the steps, 9 runs (202 to 222 atoms): 876 to 13,549 s each on 32 vCPUs (AMD EPYC, Intel Xeon).", "anneals by molecular dynamics, and relaxations with a learned potential, and not DFT, 3 runs (208 to 222 atoms): 172 to 293 s each on one shared H100.", "r²SCAN+rVV10 single point, with a search for lower electronic states, 6 runs (202 to 222 atoms): 884 to 2,392 s each on 32 vCPUs (Intel Xeon).", "rev-vdW-DF2 single point, with a search for lower electronic states, 6 runs (202 to 222 atoms): 301 to 1,140 s each on 32 vCPUs (AMD EPYC, Intel Xeon).", "optB88-vdW single point, with a search for lower electronic states, 6 runs (202 to 222 atoms): 267 to 1,072 s each on 32 vCPUs (AMD EPYC, Intel Xeon).", "rev-vdW-DF2 single point of a molecule in the DFT code, with a search for lower electronic states (6 atoms): 35 s on 8 vCPUs (AMD EPYC).", "optB88-vdW single point of a molecule in the DFT code, with a search for lower electronic states (6 atoms): 36 s on 8 vCPUs (AMD EPYC).", "r²SCAN+rVV10 search for a saddle in the DFT code, with the learned potential PET-MAD choosing the steps (208 atoms): 3,456 s on 32 vCPUs (Intel Xeon)."]}